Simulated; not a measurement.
{"formula": "ZrI2Br", "space_group": "Cmcm", "property": "electric field gradients and quadrupole couplings", "method": {"name": "r²SCAN+rVV10", "program": "dft", "known_error": "In our tests on 74 crystals, none a known magnet or with a U, 83 quadrupole couplings lay typically 10% from the measured ones, but small ones can be far off, and in four salts with nearly degenerate d orbitals Fe's Mössbauer splittings were mostly 1.6 to 3 times too large."}, "notes": ["The gradients are for atoms at rest. Vzz is the tensor's principal value of largest size. A coupling is the size of eQVzz/h, for the isotope's tabulated quadrupole moment Q (Stone, IAEA, INDC(NDS)-0833, 2021).", "Spin–orbit coupling is left out, which can move the gradients at and beside I. In our tests it moved some heavy elements' by next to nothing, and Bi's in Bi₂Se₃ by over half.", "The gradients are those of the magnetic state, whose order, uneven filling of the orbitals or slight distortion can give a site a gradient or an asymmetry that the structure's symmetry forbids. Where it makes a site's atoms differ, the largest is given. An NQR line leaves out the hyperfine field of that order, which would split it.", "The remaining notes are on the crystal's structure and ground state.", "Without a U, r²SCAN+rVV10 can turn an insulating oxide or halide with moments into a metal.", "r²SCAN+rVV10 can give a metal moments that are too large, or that the real one lacks, and can choose the wrong order."], "caution": "Some of these results are doubtful; see the notes after them.", "structure": {"cell": {"a": 12.912, "b": 6.929, "c": 6.42}, "sites": [["Zr", "4a", 0, 0, 0], ["I", "8g", 0.1609, 0.1817, 0.25], ["Br", "4c", 0, 0.6869, 0.25]], "relaxed_in": "r²SCAN+rVV10", "starting_structure": "a calculated one from the Open Quantum Materials Database"}, "values": {"sites": {"Zr": {"Vzz_1e21_V_per_m2": -11.4, "asymmetry": 0.11, "isotope": "91Zr", "quadrupole_coupling_size_MHz": 48.6, "highest_NQR_line_MHz": 14.5}, "I": {"Vzz_1e21_V_per_m2": -16.9, "asymmetry": 0.92, "isotope": "127I", "quadrupole_coupling_size_MHz": 281, "highest_NQR_line_MHz": 75.3}, "Br": {"Vzz_1e21_V_per_m2": -9.74, "asymmetry": 0.67, "Vzz_axis": "along a", "isotope": "79Br", "quadrupole_coupling_size_MHz": 72.7, "highest_NQR_line_MHz": 39.0}}}, "ground_state": {"method": "r²SCAN+rVV10", "program": "dft", "energy_above_hull_meV_per_atom": 6, "magnetic_order": "antiferromagnetic", "kind_of_order_is_decided_in_this_method": false}, "notes_on_the_results": {"notes": ["By Löwdin's projections, Br's p orbital along the axis of Vzz holds 1.84 electrons, and the two across it 1.74 each on average. These counts move charge from anions to cations, so they compare only between sites with like neighbours, and to about 0.03 electron. In our tests an imbalance of under 0.2 electron followed the gradient poorly.", "At Zr and I, a coarser mesh of k-points may change the gradient by up to a quarter, or by 0.04 × 10²¹ V/m² where it is small.", "Where the asymmetry is near 1, Vzz's sign and axis say little.", "The remaining notes are on the crystal's structure and ground state.", "An estimate puts this formula's other structure higher. It rests on a stored DFT result in the DFT code's r²SCAN, shifted by a fit to the scale of the DFT code's r²SCAN+rVV10. Only the shift depends on a structure that a learned potential relaxed.", "The magnetic order is undecided, since the lowest states are too close to rank with confidence."]}, "run_times": {"this_property": ["r²SCAN+rVV10 single point with electric field gradients, 2 runs (16 atoms, spin-polarised): 83 s (180 k-points) and 1.7 min (336 k-points) on 16 vCPUs.", "r²SCAN+rVV10 single point (16 atoms, 168 k-points, spin-polarised): 96 s on 16 vCPUs (Intel Xeon).", "Together these used 74 vCPU-minutes."]}}